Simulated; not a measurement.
{"formula": "HgGa2S4", "space_group": "I-4", "property": "an insulator's gap by GW with its levels iterated, and r²SCAN's screening held", "method": {"name": "evGW₀, starting from the crystal as relaxed in r²SCAN", "program": "VASP 6.6.1; our DFT code", "as_run": ["evGW₀, by VASP on top of our DFT code's G₀W₀, on the structure that r²SCAN relaxed in our DFT code, without spin–orbit coupling or phonons. The levels in G are iterated, while the orbitals and the screening stay r²SCAN's."], "by_quantity": ["band gap, least direct gap: evGW₀"], "in_general": "The quasiparticle levels are put back into the Green's function until they reproduce themselves, while the orbitals and the screening stay r²SCAN's. That suits s and p semiconductors, and fails where r²SCAN's bands are poor. Spin–orbit coupling and phonons are left out. On nine simple solids it missed measured gaps, with phonons' effect removed, by 0.1 eV on average and 0.4 at worst. Our DFT code calculates the first step and VASP the further cycles. Our own scripts extrapolate the first step in plane waves and k-points, add the cycles' change, and interpolate onto denser bands."}, "notes": ["evGW₀, by VASP on top of our DFT code's G₀W₀, on the structure that r²SCAN relaxed in our DFT code, without spin–orbit coupling or phonons. The levels in G are iterated, while the orbitals and the screening stay r²SCAN's."], "caution": "Some of these results are doubtful; see the notes after them.", "structure": {"cell": {"a": 5.588, "c": 10.26}, "sites": [["Hg", "2a", 0, 0, 0], ["Ga", "2b", 0, 0, 0.5], ["Ga", "2c", 0, 0.5, 0.25], ["S", "8g", 0.2306, 0.2269, 0.6365]], "relaxed_in": "r²SCAN", "starting_structure": "a measured one from the Crystallography Open Database"}, "values": {"band_gap_by_evGW₀_in_eV": 3.14, "least_direct_gap_by_evGW₀_in_eV": 3.14}, "notes_on_the_results": {"notes": ["Band gap by evGW₀: 3.14 eV, direct, at Γ. Other k-points, in another valley or along a flat band, lie so near an edge in energy that whether the gap is direct is too close to tell. Taken at face value, the valence band is 0.04 eV lower at a point near k = (0.17, 0, 0.33) than at Γ. Here k is in the reciprocal axes of the conventional cell.", "Between the two edge states r²SCAN gives a gap of 2.05 eV, one step of GW from it gives 2.99 and evGW₀ gives 3.14.", "One step keeps only the share Z of the correction, 0.76 at the top and 0.80 at the bottom, and iterating the levels restores part of the rest.", "Convergence: the first step is our DFT code's, extrapolated in its k-mesh and basis, with a remainder that is fitted to higher cutoffs in small cells. What the cycles add to it is VASP's, on 16 k-points with the screening cut off at 100 eV. The numerical error is about ±0.10 eV, its largest part from the first step's extrapolations.", "Spin–orbit coupling changes r²SCAN's gap by under 0.02 eV, which isn't included."], "on_the_method": {"caveats": ["The numerical error is about ±0.10 eV, its largest part from the first step's extrapolations."], "uncertainty_of_the_calculation": {"band gap": "0.1 eV"}}}, "run_times": {"this_calculation": ["Our DFT code, G₀W₀@r²SCAN quasiparticle energies with their ground state, 6 runs (7 atoms): from 8 s (4 k-points, 399 bands, 100 eV screening cutoff) to 39 s (4 k-points, 1,568 bands, 260 eV screening cutoff) on 4 vCPUs (AMD EPYC), summing to 1.9 min.", "Our DFT code, r²SCAN single point with band energies (7 atoms, 4×4×4 k-mesh, bands at 4 k-points): 4 s on 4 vCPUs (AMD EPYC).", "Our DFT code, r²SCAN+SOC single point with band energies (7 atoms, 4×4×4 k-mesh, with a search for the band edges over many further k-points): 8 s on 16 vCPUs (AMD EPYC)."]}}